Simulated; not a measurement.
{"formula": "Zr4ZnSb", "space_group": "P4/mcc", "property": "Mössbauer parameters", "of": {"nucleus": "121Sb"}, "method": {"name": "r²SCAN", "program": "dft", "known_error": "In our tests its isomer shifts missed 16 measured ones by 0.5 mm/s on average, and its quadrupole couplings missed 83 measured ones of various elements, three of them Sb's, by 10% in the median."}, "notes": ["The parameters are for atoms at rest. Velocities are for the γ ray of 37.13 keV. The coupling is eQVzz, for the ground level's tabulated quadrupole moment Q of −543 mb (Stone, IAEA, INDC(NDS)-0833, 2021).", "The isomer shift is against InSb, from the density at the nucleus by a straight line that is fitted to the measured shifts of 16 sites. In our tests that line put InSb itself at +0.47 mm/s, and not at zero. How well it ranks similar crystals hasn't been tested.", "Spin–orbit coupling is left out, which can move the gradients at and beside Sb. In our tests it moved some heavy elements' by next to nothing, and Bi's in Bi₂Se₃ by over half."], "values": {"sites": {"Sb": {"isomer_shift_mm_per_s": 1.47, "quadrupole_coupling_mm_per_s": -11.81, "Vzz_1e21_V_per_m2": 26.9, "asymmetry": 0, "Vzz_axis": "along c (towards a neighbouring Sb)"}}}, "structure": {"cell": {"a": 6.724, "c": 5.689}, "sites": [["Zr", "8m", 0.1432, 0.3395, 0], ["Zn", "2a", 0, 0, 0.25], ["Sb", "2c", 0.5, 0.5, 0.25]], "relaxed_in": "r²SCAN", "starting_structure": "a calculated one from the Alexandria database"}, "ground_state": {"method": "r²SCAN", "program": "dft", "energy_above_hull_meV_per_atom": 102, "magnetic_order": "none"}, "notes_on_the_results": {"notes": ["By Löwdin's projections, Sb's valence shell holds 1.49 s and 3.67 p electrons, of which the p orbital along the axis of Vzz holds 1.01 electrons, and the two across it 1.33 each on average. These counts move charge from anions to cations, so they compare only between sites with like neighbours, and to about 0.03 electron. In our tests such counts followed large changes of a gradient, but not always those of about 10%. In a few test crystals an s electron was worth about −19 mm/s of shift, and a p electron +1."]}, "run_times": {"this_property": ["r²SCAN single point with electric field gradients (12 atoms, 700 k-points): 14 s on 16 vCPUs (Intel Xeon).", "r²SCAN single point with electric field gradients (12 atoms, 360 k-points): 35 s on 4 vCPUs (Intel Xeon).", "r²SCAN single point (12 atoms, 360 k-points): 49 s on 4 vCPUs (Intel Xeon).", "Together these used 9.3 vCPU-minutes."]}}